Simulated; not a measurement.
{"formula": "NaMoO2(AsO4)", "space_group": "Pca2_1", "property": "refractive index and optical absorption", "method": {"name": "r²SCAN by independent particles, moved to HSE06's gap, without excitons, local fields, phonons or spin–orbit coupling", "program": "dft", "known_error": "In our tests on 54 crystals with direct gaps over 1.2 eV, it missed the refractive index measured below the gap by 3% on average, while Abbe numbers were about a quarter too high, and absorption near the edge was often only half the measured."}, "notes": ["The onsets share the error of HSE06's gap. In our tests on 35 oxides of early transition metals to which it gave over 4 eV, HSE06's gap was always wider than the measured one, mostly an edge of absorption, by 1.0 eV on average.", "Coordinates of k are in the reciprocal axes of the conventional cell.", "The remaining notes are on the crystal's structure and ground state.", "In a wide-gap oxide of Ti, V, Nb, Ta, Mo or W, the gap in r²SCAN is typically 0 to 15% below the measured edge of absorption, by our tests."], "structure": {"cell": {"a": 15.149, "b": 6.555, "c": 10.07}, "sites": [["Na", "4a", 0.0567, 0.2376, 0], ["Na", "4a", 0.1905, 0.7263, 0.0339], ["Mo", "4a", 0.1007, 0.4871, 0.337], ["Mo", "4a", 0.1485, 0.9836, 0.7026], ["As", "4a", 0.1035, 0.4903, 0.6792], ["As", "4a", 0.1463, 0.9834, 0.3596], ["O", "4a", 0.0453, 0.4988, 0.5392], ["O", "4a", 0.0412, 0.4984, 0.817], ["O", "4a", 0.0459, 0.9581, 0.634], ["O", "4a", 0.0719, 0.7901, 0.3478], ["O", "4a", 0.0817, 0.1962, 0.358], ["O", "4a", 0.1215, 0.4811, 0.1692], ["O", "4a", 0.1273, 0.9786, 0.8702], ["O", "4a", 0.167, 0.2764, 0.6854], ["O", "4a", 0.1783, 0.6835, 0.6881], ["O", "4a", 0.2032, 0.5182, 0.4046], ["O", "4a", 0.204, 0.9756, 0.5002], ["O", "4a", 0.2095, 0.9792, 0.2229]], "relaxed_in": "r²SCAN", "starting_structure": "a calculated one from the Materials Project"}, "values": {"refractive_index_at_long_wavelengths": 1.89, "electronic_permittivity": 3.58, "refractive_index_at_589_nm": 1.94, "refractive_index_at_589_nm_by_polarisation": {"along a": 1.93, "along b": 1.89, "along c": 2.0}, "birefringence_at_long_wavelengths": 0.11, "birefringence_at_589_nm": 0.115, "abbe_number": 25, "onset_of_direct_absorption_at_1_per_μm_eV": 4.4, "onset_above_band_gap_eV": 0.18, "onset_of_direct_absorption_at_10_per_μm_eV": 4.82, "direct_absorption_at_589_nm_per_μm": 0, "efficiency_of_an_ideal_solar_cell_0.5_μm_thick_by_direct_absorption_percent": 0.0}, "ground_state": {"method": "r²SCAN", "program": "dft", "energy_above_hull_meV_per_atom": 0, "magnetic_order": "none"}, "notes_on_the_results": {"notes": ["Every transition is moved up by 1.17 eV, which makes the least direct gap 4.34 eV, as in HSE06. The band gap in HSE06 is 4.22 eV, and without phonons nothing is absorbed between the two.", "The transition across r²SCAN's least direct gap, at the zone-boundary point k = (0, 0.5, 0), is weak: its Kane energy 2|p|²/m is 0.02 eV, as a mean over polarisations (0.03 along a, 0.00 along b and 0.04 along c). That is summed over the 4 transitions within about 0.03 eV of the lowest. The first transition at that point whose mean Kane energy is 1 eV or more lies 0.64 eV higher.", "The polarisations' onsets lie close together: their spread, from where one reaches 1 per μm to where all do, is 0.05 eV.", "Up to 11 eV, the mean ε₂, smoothed by 0.1 eV, has peaks of 5.9 at 5.9 eV and 4.6 at 9.4 eV."]}, "run_times": {"this_property": ["HSE06 single point with band energies (72 atoms, 6 k-points, bands at 6 k-points): 50 s on 32 vCPUs (AMD EPYC).", "r²SCAN single point with independent-particle optics (72 atoms, 24 k-points, 12-point k-mesh for the optics, 549 bands, k·p interpolation between the k-points): 83 s on 16 vCPUs (AMD EPYC).", "r²SCAN single point with independent-particle optics (72 atoms, 24 k-points, 1 k-point for the optics, 152 empty bands): 4.4 min on 16 vCPUs (Intel Xeon).", "Together these used 2.0 vCPU-hours."]}}